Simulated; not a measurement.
{"formula": "TaGe2", "space_group": "P6_222", "property": "dilute substitutional solute", "of": {"solute": "V"}, "method": {"name": "r²SCAN supercell, relaxed in a fixed cell and corrected for its strain", "program": "dft", "known_error": "In pure non-magnetic metals, plain r²SCAN missed 22 measured heats of solution by 0.13 eV on average and up to 0.5, 32 changes of volume by 0.6 Å³ and up to 3.8, with transition metals' the worst, and 18 bindings with a vacancy by 0.07 eV and up to 0.2, and all three heats at saturation were 0.3 to 0.7 eV too high; no compound was checked."}, "notes": ["One atom of V took the place of one of Ta or Ge in a supercell of 72 atoms that repeats every 9.9 Å, and the atoms were relaxed in the fixed cell. Each of two unlike sites was calculated.", "The values leave out spin–orbit coupling."], "structure": {"cell": {"a": 4.97, "c": 6.744}, "sites": [["Ta", "3c", 0.5, 0, 0], ["Ge", "6i", 0.1636, 0.3272, 0]], "relaxed_in": "r²SCAN", "starting_structure": "a measured one from the Crystallography Open Database"}, "values": {"replaces": "Ta", "heat_of_solution_from_its_element_eV": -0.35, "chemical_potential_of_the_replaced_atom_for_that_heat_from_its_element_eV": -0.67, "heat_of_solution_at_saturation_eV": 0.4, "change_of_volume_Å3_per_solute_atom": -3.7, "solute_moment_μB": 0.8}, "ground_state": {"method": "r²SCAN", "program": "dft", "energy_above_hull_meV_per_atom": 26, "magnetic_order": "none"}, "notes_on_the_results": {"notes": ["Its heat of solution on Ta is −0.35 eV, counted from bcc V (space group Im-3m), so dissolving it gives off heat. By these energies the host lies above a mixture of other phases, and so can't grow in equilibrium. The conditions that those would set stand in for its growth, with a chemical potential, counted from the element at 0 K, of −0.67 eV for Ta. The heat would be 0.60 eV on Ge. At saturation the heat on Ta is 0.40 eV, with chemical potentials, counted from the elements at 0 K, of −0.75 eV for V and −0.67 eV for Ta, in equilibrium with elemental Ge, solid Ta₅Ge₃ from our own calculations and solid TaVGe (structure by analogy). That heat depends on how stable solid Ta₅Ge₃ and solid TaVGe really are, for which only a predicted structure was used. The higher the heat at saturation, the less dissolves. The host lies 26 meV per atom above its competing phases of other formulas, and is taken as level with them for the chemical potentials, which is a convention: setting them by the host and some of those phases could move a heat by many times that much.", "With the V on Ta, relaxing moves the nearest atoms: 10 Ge by 0.04 Å inwards on average. The V stays on the site, and as nearest neighbours has 10 Ge at 2.62 to 2.87 Å. By the cell's stress and the host's bulk modulus, each atom of V would shrink the crystal by 3.7 Å³, or 23% of a mean atom's volume. The V has a moment of 0.82 μB. A real solute's may fluctuate or be screened, which this calculation can't show, and its size and heat depend on it. The cell has a net moment of 0.91 μB, along the solute's.", "On Ge the V would change the volume by +0.5 Å³, has next to no moment, and has 5 Ge at 2.64 to 2.89 Å and 5 Ta at 2.67 to 2.96 Å.", "No site between the atoms was calculated. Each cell was relaxed again after the V had been pushed 0.3 Å off its place, so that no symmetry could hold it. That gained no more than 0.02 eV. A lower form may still have been missed. Zero-point motion and the entropy of vibrations are left out."]}, "run_times": {"this_property": ["Choice of a supercell: 2 s on 16 vCPUs (AMD EPYC).", "r²SCAN single point (9 atoms, 1,440 k-points): 32 s on 4 vCPUs (AMD EPYC).", "r²SCAN single point, 2 runs (9 atoms, 1,440 k-points): 25 s each on 4 vCPUs (AMD EPYC).", "r²SCAN single point, 4 runs (72 atoms): from 1.9 min (18 k-points, spin-polarised) to 8.0 min (180 k-points, spin-polarised) on 16 vCPUs (AMD EPYC), summing to 19 min.", "r²SCAN relaxation in a fixed cell, 8 runs (72 atoms, 18 k-points): from 51 s (4 steps) to 4.1 min (spin-polarised, 6 steps) on 16 vCPUs (AMD EPYC), summing to 16 min.", "Together these used 9.3 vCPU-hours.", "Its runs, timed or not, include those on the perfect crystal, but not any shared ones behind its elements' energies and its competing phases."]}}